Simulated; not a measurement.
{"formula": "K3FeS3", "space_group": "P2_1/c", "property": "orbital make-up of the electronic states", "method": {"name": "r²SCAN+rVV10, with Löwdin's projections of the states", "program": "our DFT code", "known_error": "In our tests on 61 crystals, our DFT code and VASP agreed within 0.05 eV on a centre and 1 point on a share nine times in ten, but another choice of orbitals often changes a share by 10 to 60% of itself, and typically moves a centre by 0.1 eV, or by 0.3 for an early metal's d and 0.7 for a metal's p."}, "notes": ["Our DFT code projects the states on free atoms' orbitals, made orthogonal by Löwdin's method, and our own script averages over energy, so counts and shares are approximate.", "A shell's centre is the mean energy of the middle 80% of its filled states, over all its element's atoms, and its marks are the means around their 10% and 90% points. Its count includes its share of the bonds, so a formally empty shell has one too.", "Energies are from the valence-band top, and states are counted down to −12 eV, or −17 for K 3p and S 3p. A shell may have gaps between its marks, so its centre is a mean and needn't be a level. Weight in a distant band can pull a mark far out, and the centre too.", "The shares of the highest filled and the lowest empty state are means over any states that are degenerate with them. Those within 0.3 eV can differ, since a flatter band nearby can outweigh that state.", "The rest of the states lies in shells that aren't named, such as most elements' outer s, or in no orbital, as between the atoms. Most metals' empty p shells aren't projected on, so their neighbours' counts and shares take in part of that weight.", "The remaining notes are on the crystal's structure and ground state.", "Without a U, the gap in r²SCAN+rVV10 of a compound with moments on an open d shell can be several times too narrow.", "r²SCAN+rVV10 can choose the wrong magnetic order, or give one to a crystal that really has none."], "structure": {"cell": {"a": 7.672, "b": 12.327, "c": 9.96, "beta": 127.49}, "sites": [["K", "4e", 0.1132, 0.133, 0.479], ["K", "4e", 0.1463, 0.0763, 0.8925], ["K", "4e", 0.3747, 0.6871, 0.5793], ["Fe", "4e", 0.4385, 0.0565, 0.3465], ["S", "4e", 0.1447, 0.1671, 0.1891], ["S", "4e", 0.352, 0.6132, 0.8776], ["S", "4e", 0.374, 0.5496, 0.2589]], "relaxed_in": "r²SCAN+rVV10", "starting_structure": "a calculated one from the Materials Project"}, "values": {"filled_shells": {"K 3p": {"electrons_per_atom": 6.0, "centre_eV": -13.32, "lower_mark_eV": -13.5, "upper_mark_eV": -13.1}, "Fe 3d": {"electrons_per_atom": 6.3, "centre_eV": -3.51, "lower_mark_eV": -4.5, "upper_mark_eV": -0.9}, "S 3p": {"electrons_per_atom": 5.1, "centre_eV": -1.61, "lower_mark_eV": -3.6, "upper_mark_eV": -0.3}}, "shares_within_0.3_eV_of_the_valence_band_top_percent": {"S 3p": 81, "Fe 3d": 15, "the rest": 5}, "shares_within_0.3_eV_of_the_conduction_band_bottom_percent": {"Fe 3d": 75, "S 3p": 18, "the rest": 6}, "shares_of_the_highest_filled_state_percent": {"S 3p": 83, "Fe 3d": 13, "the rest": 4}, "shares_of_the_lowest_empty_state_percent": {"Fe 3d": 78, "S 3p": 16, "the rest": 6}}, "ground_state": {"method": "r²SCAN+rVV10", "program": "our DFT code", "energy_above_hull_meV_per_atom": 0, "magnetic_order": "antiferromagnetic"}, "notes_on_the_results": {"notes": ["The highest energy at which K 3p holds most of the states is −13.13 eV, and the next band begins 0.60 eV above that."]}, "run_times": {"this_property": ["Our DFT code, r²SCAN+rVV10 single point with density of states (56 atoms, 3×3×3 k-mesh, 150-point k-mesh for the density of states, spin-polarised): 7.6 min on 16 vCPUs (AMD EPYC)."]}}